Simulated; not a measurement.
{"formula": "YSi", "space_group": "Cmcm", "property": "vacancy", "of": {"defect": "Y vacancy", "charge": 0}, "method": {"name": "r²SCAN supercell, relaxed in a fixed cell", "program": "dft", "known_error": "In 25 pure metals the vacancy's energy was 0.3 eV from the measured one on average and up to 1.1 eV off; no alloy or metallic compound was checked, and of magnetic compounds only two oxides, whose O vacancies were 0.3 and 0.9 eV too high."}, "notes": ["It is in a supercell of 48 atoms that repeats every 10.6 Å.", "Its cell was run without spin, so no moment was looked for.", "In the compound the chemical potential of Y is at most its element's, and wherever it is lower, the vacancy costs less by as much."], "values": {"formation_energy_with_its_atom_put_in_its_element_eV": 3.43, "the_same_with_no_atom_moved_eV": 3.56, "element_as": "hcp Y (space group P6_3/mmc, ferromagnetic in r²SCAN, unlike the real metal; the moments lower it by about 40 meV per atom)", "change_of_net_moment_muB": null}, "structure": {"cell": {"a": 4.287, "b": 10.561, "c": 3.84}, "sites": [["Y", "4c", 0, 0.1404, 0.25], ["Si", "4c", 0, 0.4244, 0.25]], "relaxed_in": "r²SCAN", "starting_structure": "a calculated one from the Materials Project"}, "ground_state": {"method": "r²SCAN", "program": "dft", "energy_above_hull_meV_per_atom": 0, "magnetic_order": "none"}, "notes_on_the_results": {"notes": ["Relaxing moves the nearest atoms: 7 Si by between 0.02 Å inwards and 0.12 Å outwards; 2 Y by 0.07 Å inwards on average.", "A learned potential (PET-OMat) gave DFT its first guess, and found no other low minimum by pushing the atoms around this vacancy."]}, "run_times": {"this_property": ["The learned potential PET-OMat, relaxations of a supercell with a vacancy (47 atoms, 1 defect position): 22 s on 16 vCPUs (Intel Xeon).", "r²SCAN relaxation in a fixed cell, 2 runs (16 k-points): 81 s (47 atoms, 5 steps) and 1.8 min (48 atoms, 3 steps) on 16 vCPUs (Intel Xeon).", "r²SCAN single point, 2 runs (4 atoms): 3 s (192 k-points) and 14 s (1,728 k-points) on 4 vCPUs.", "r²SCAN single point, 2 runs (47 atoms): 18 s (16 k-points) and 99 s (144 k-points) on 16 vCPUs.", "Together these used 89 vCPU-minutes.", "Its runs, timed or not, include those on the perfect crystal, but not any shared ones behind its element's energy."]}}